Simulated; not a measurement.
{"material": "Cd on AlP(001)", "family": "semiconductors under one contact", "design": {"semiconductor": "AlP", "face": "(001)", "contact": "Cd"}, "name": "Cd on AlP(001)", "semiconductor": "AlP", "semiconductor_face": "(001)", "contact": "Cd", "contact_structure": "hcp", "contact_space_group": "P6_3/mmc", "spin": "none, so any magnetic order is left out", "terminating_element": null, "segregated_element": null, "method": "Periodic cells of alternating semiconductor and contact, each with two interfaces and its own orientation of the contact, which takes the strain. The learned potential PET-MAD chose each cell's endings and arrangement. Our DFT code then relaxed all but the semiconductor's middle in r²SCAN (PAW, 480 eV). A barrier joins r²SCAN's Fermi level to the bulk's HSE06 band edges through the electrostatic potential in that middle, with spin–orbit coupling in the valence edge. It and the interface energy are means of the cell's two interfaces. The interface energy is against the bulk semiconductor and the strained contact, whose strain energy is the learned potential's, at the chemical potentials given, which are in the middle of any range that is left free, and against the pure element for any added atoms. That with no reservoir has each cell at the potentials that favour it least, of those that the two crystals allow. A relaxation has settled once its forces are under 0.12 eV/Å and the next step promises under 0.03 eV, or once they are under 0.35 eV/Å and two steps have gained under 0.03 eV.", "check_against_measurements": {"summary": "The calculated electron barriers were compared with 84 published values, for cleanly laid metals and a few silicides on 16 semiconductors, and their difference between two semiconductors under one contact was 0.42 eV off (root mean square), or 0.38 eV without two partly finished cases. Diamond, SiC, GaN and ZnO were then set aside, as their barriers had been 0.6 to 1.2 eV off in separate checks of changing the contact, and on the other eleven it was 0.30 eV off, against 0.58 eV for predicting none, with barriers that were 0.16 eV too low on average, and nearly 0.4 eV on ZnS, ZnTe and CdTe. The difference between two contacts on one III–V crystal was worse than predicting none, and so was that between two nitrides or other such compounds on Si or Ge. On Ge, counting a later comparison, six of the seven contacts that were calculated under 0.35 eV measure 0.49 to 0.60. The ordered alloys, InAs, GaSb, AlSb, AlP, BP, BAs, BeTe, CdSe, the polar faces of CdS, compound contacts on any of these but Si and Ge, hole barriers, interface energies and the effect of changing the face are unchecked.", "properties": {"electron barrier": {"bar": "missed, with an error in a change of 0.42 eV, against a bar of 0.40 and 1.50 for predicting no change, once two partly finished cases are counted", "least_change_taken_as_resolved": "0.45 eV"}}, "failed": {"a barrier's change between two contacts on one III–V crystal": "an error in a change of 0.22 eV, against a bar of 0.40 and 0.17 for predicting no change", "a barrier's change between two nitrides or other such compounds on Si or Ge": "an error in a change of 0.36 eV, against a bar of 0.40 and 0.26 for predicting no change"}}, "notes": ["every interface is clean and at 0 K; the search lets the outer 3 to 4 Å of each crystal mix, which for a reactive metal can take up most or all of the contact, as that may be only 11 Å thick", "the search is short and can miss the lowest arrangement, and the barriers have no image lowering or band bending", "the k-mesh is shifted to leave out the zone's centre, so states at a band's very edge aren't sampled; a negative barrier means that the Fermi level lies in the band, and its size is rough", "VASP supplied the band edges' small steps from the k-mesh to the true extrema, and the spin–orbit shift"], "caution": "Some of these results are doubtful; see the notes after them.", "electron_barrier_eV": 1.22, "hole_barrier_eV": 1.04, "hse06_band_gap_eV": 2.26, "interface_energy_J_per_m2": 0.88, "interface_energy_with_no_reservoir_J_per_m2": 1.25, "values_are": "means over the cells", "cells_without_a_result": 0, "barrier_standard_error_eV": 0.15, "barrier_standard_error_is": "from the difference between a cell's two interfaces", "chemical_potentials_against_the_elements_eV": {"Al": -0.75, "P": -0.75, "Cd": 0.0}, "cells": [{"contact_face": "(0001)", "contact_strains_percent": [6.5, 2.5], "area_angstrom2": 74.9, "formula": "Al40Cd55P45", "electron_barrier_eV": 1.44, "hole_barrier_eV": 0.82, "interface_energy_J_per_m2": 0.77, "k_mesh": [6, 2, 1], "largest_force_eV_per_angstrom": 0.02, "relaxation_settled": true, "thickest_mixed_layer_angstrom": 0.0, "contact_atoms": 55, "contact_atoms_over_3.6_angstrom_from_the_semiconductors": 45, "structure_from_the_learned_potential": {"lattice_angstrom": [[3.869, 3.869, 0.0], [-11.608, 7.738, 0.0], [-2.85, 2.82, 39.951]], "species": ["Cd", "Cd", "Cd", "Cd", "Cd", "Cd", "Cd", "Cd", "Cd", "Cd", "Cd", "Cd", "Cd", "Cd", "P", "P", "P", "P", "P", "Al", "Al", "Al", "Al", "Al", "P", "P", "P", "P", "P", "Al", "Al", "Al", "Al", "Al", "P", "P", "P", "P", "P", "Al", "Al", "Al", "Al", "Al", "P", "P", "P", "P", "P", "Al", "Al", "Al", "Al", "Al", "P", "P", "P", "P", "P", "Al", "Al", "Al", "Al", "Al", "P", "P", "P", "P", "P", "Al", "Al", "Al", "Al", "Al", "P", "P", "P", "P", "P", "Al", "Al", "Al", "Al", "Al", "P", "P", "P", "P", "P", "Al", "Al", "Al", "Al", "Al", "P", "P", "P", "P", "P", "Cd", "Cd", "Cd", "Cd", "Cd", "Cd", "Cd", "Cd", "Cd", "Cd", "Cd", "Cd", "Cd", "Cd", "Cd", "Cd", "Cd", "Cd", "Cd", "Cd", "Cd", "Cd", "Cd", "Cd", "Cd", "Cd", "Cd", "Cd", "Cd", "Cd", "Cd", "Cd", "Cd", "Cd", "Cd", "Cd", "Cd", "Cd", "Cd", "Cd", "Cd"], "cartesian_positions_angstrom": [[-8.699, 10.396, -14.189], [0.923, 5.026, -14.244], [-1.5, 7.005, -14.135], [-6.273, 8.404, -14.184], [-2.08, 4.054, -14.166], [-9.586, 7.477, -14.146], [-4.357, 6.014, -14.136], [-7.296, 5.539, -14.167], [-0.028, 1.906, -14.159], [-3.876, 7.741, -11.841], [-3.854, 3.899, -11.805], [-7.784, 7.706, -11.829], [-0.102, 3.84, -11.831], [-11.515, 7.763, -11.798], [0.003, 5.798, -10.285], [-7.733, 9.66, -10.281], [-3.864, 5.829, -10.247], [-7.736, 5.788, -10.25], [0.005, 1.941, -10.24], [-1.919, 5.812, -8.921], [-5.8, 5.805, -8.912], [-5.807, 9.662, -8.92], [-9.656, 9.683, -8.92], [-1.941, 1.924, -8.921], [-1.936, 3.869, -7.543], [-9.672, 7.738, -7.544], [-5.807, 7.737, -7.527], [-5.799, 3.871, -7.53], [1.937, 3.87, -7.527], [-11.602, 7.739, -6.168], [-3.868, 7.738, -6.166], [-7.743, 7.738, -6.167], [-0.004, 3.868, -6.169], [-3.865, 3.87, -6.167], [0.0, 1.935, -4.788], [-7.738, 5.804, -4.788], [-7.738, 9.673, -4.788], [0.0, 5.804, -4.788], [-3.869, 5.804, -4.788], [-5.804, 9.673, -3.42], [-1.935, 5.804, -3.42], [-5.804, 5.804, -3.42], [-9.673, 9.673, -3.42], [-1.935, 1.935, -3.42], [-9.673, 7.738, -2.052], [-5.804, 3.869, -2.052], [-5.804, 7.738, -2.052], [1.935, 3.869, -2.052], [-1.935, 3.869, -2.052], [-3.869, 7.738, -0.684], [0.0, 3.869, -0.684], [-3.869, 3.869, -0.684], [-7.738, 7.738, -0.684], [0.0, 0.0, -0.684], [-7.738, 5.804, 0.684], [0.0, 5.804, 0.684], [-3.869, 5.804, 0.684], [-7.738, 9.673, 0.684], [0.0, 1.935, 0.684], [-1.935, 5.804, 2.052], [-9.673, 9.673, 2.052], [-1.935, 1.935, 2.052], [-5.804, 5.804, 2.052], [-5.804, 9.673, 2.052], [-5.804, 3.869, 3.42], [1.935, 3.869, 3.42], [-1.935, 3.869, 3.42], [-5.804, 7.738, 3.42], [-9.673, 7.738, 3.42], [0.0, 3.869, 4.788], [-7.738, 7.738, 4.788], [0.0, 0.0, 4.788], [-3.869, 3.869, 4.788], [-3.869, 7.738, 4.788], [-0.002, 5.804, 6.15], [-7.736, 9.674, 6.151], [-0.003, 1.934, 6.152], [-3.868, 5.804, 6.152], [-7.735, 5.803, 6.151], [-5.803, 5.796, 7.534], [-9.672, 9.675, 7.528], [-5.8, 9.677, 7.531], [-1.939, 1.929, 7.534], [-1.932, 5.808, 7.534], [-1.934, 3.869, 8.891], [-5.801, 7.737, 8.886], [-9.669, 7.745, 8.896], [1.934, 3.864, 8.902], [-5.804, 3.867, 8.909], [-7.728, 7.741, 10.274], [-0.009, 3.857, 10.282], [-3.88, 7.728, 10.284], [-11.603, 7.745, 10.282], [-3.855, 3.882, 10.286], [0.018, 5.802, 11.603], [-7.746, 5.805, 11.607], [-7.72, 9.676, 11.612], [-0.013, 1.932, 11.64], [-3.878, 5.805, 11.649], [-1.903, 5.884, 13.163], [-9.655, 9.682, 13.172], [-5.841, 5.734, 13.196], [-1.954, 1.824, 13.207], [-5.791, 9.738, 13.19], [-10.25, 8.045, 15.487], [-2.038, 7.746, 15.521], [0.043, 5.608, 15.526], [2.277, 3.605, 15.536], [-7.353, 9.015, 15.53], [-7.936, 6.067, 15.549], [-4.982, 7.059, 15.599], [-2.962, 4.665, 15.571], [-0.616, 2.669, 15.618], [-1.195, 4.285, 18.164], [1.828, 5.17, 18.145], [-3.324, 6.45, 18.121], [-4.201, 3.425, 18.085], [-5.496, 8.612, 18.167], [-6.319, 5.601, 18.133], [-7.633, 10.747, 18.082], [-8.504, 7.719, 18.096], [1.001, 2.143, 18.126], [0.134, 5.601, 20.649], [-0.711, 2.602, 20.687], [-5.874, 3.905, 20.637], [-2.879, 4.745, 20.675], [-8.027, 6.045, 20.661], [-5.01, 6.914, 20.684], [-10.174, 8.194, 20.654], [-7.183, 9.043, 20.666], [2.308, 3.476, 20.652], [-1.191, 4.278, 23.233], [1.837, 5.144, 23.222], [-3.311, 6.449, 23.179], [-4.19, 3.413, 23.16], [-5.485, 8.584, 23.242], [-6.349, 5.608, 23.21], [-7.601, 10.729, 23.181], [-8.512, 7.72, 23.212], [0.984, 2.173, 23.2]]}, "structure_relaxed_in_r2scan": {"lattice_angstrom": [[3.869, 3.869, 0.0], [-11.608, 7.738, 0.0], [-2.837, 2.834, 39.972]], "species": ["Cd", "Cd", "Cd", "Cd", "Cd", "Cd", "Cd", "Cd", "Cd", "Cd", "Cd", "Cd", "Cd", "Cd", "P", "P", "P", "P", "P", "Al", "Al", "Al", "Al", "Al", "P", "P", "P", "P", "P", "Al", "Al", "Al", "Al", "Al", "P", "P", "P", "P", "P", "Al", "Al", "Al", "Al", "Al", "P", "P", "P", "P", "P", "Al", "Al", "Al", "Al", "Al", "P", "P", "P", "P", "P", "Al", "Al", "Al", "Al", "Al", "P", "P", "P", "P", "P", "Al", "Al", "Al", "Al", "Al", "P", "P", "P", "P", "P", "Al", "Al", "Al", "Al", "Al", "P", "P", "P", "P", "P", "Al", "Al", "Al", "Al", "Al", "P", "P", "P", "P", "P", "Cd", "Cd", "Cd", "Cd", "Cd", "Cd", "Cd", "Cd", "Cd", "Cd", "Cd", "Cd", "Cd", "Cd", "Cd", "Cd", "Cd", "Cd", "Cd", "Cd", "Cd", "Cd", "Cd", "Cd", "Cd", "Cd", "Cd", "Cd", "Cd", "Cd", "Cd", "Cd", "Cd", "Cd", "Cd", "Cd", "Cd", "Cd", "Cd", "Cd", "Cd"], "cartesian_positions_angstrom": [[-8.694, 10.422, -14.194], [0.915, 5.009, -14.234], [-1.495, 7.04, -14.152], [-6.284, 8.407, -14.188], [-2.083, 4.069, -14.151], [-9.573, 7.499, -14.145], [-4.36, 6.042, -14.13], [-7.301, 5.532, -14.154], [-0.038, 1.908, -14.118], [-3.859, 7.737, -11.818], [-3.823, 3.884, -11.793], [-7.783, 7.713, -11.814], [-0.121, 3.84, -11.808], [-11.477, 7.76, -11.782], [-0.005, 5.792, -10.278], [-7.74, 9.667, -10.278], [-3.87, 5.821, -10.246], [-7.739, 5.788, -10.251], [-0.0, 1.94, -10.228], [-1.929, 5.81, -8.913], [-5.806, 5.804, -8.906], [-5.813, 9.66, -8.916], [-9.662, 9.685, -8.908], [-1.949, 1.919, -8.91], [-1.939, 3.866, -7.543], [-9.672, 7.736, -7.545], [-5.808, 7.736, -7.529], [-5.8, 3.87, -7.53], [1.935, 3.869, -7.522], [-11.602, 7.74, -6.161], [-3.869, 7.738, -6.161], [-7.743, 7.737, -6.161], [-0.006, 3.868, -6.161], [-3.866, 3.87, -6.16], [0.0, 1.935, -4.788], [-7.738, 5.804, -4.788], [-7.738, 9.673, -4.788], [0.0, 5.804, -4.788], [-3.869, 5.804, -4.788], [-5.804, 9.673, -3.42], [-1.935, 5.804, -3.42], [-5.804, 5.804, -3.42], [-9.673, 9.673, -3.42], [-1.935, 1.935, -3.42], [-9.673, 7.738, -2.052], [-5.804, 3.869, -2.052], [-5.804, 7.738, -2.052], [1.935, 3.869, -2.052], [-1.935, 3.869, -2.052], [-3.869, 7.738, -0.684], [0.0, 3.869, -0.684], [-3.869, 3.869, -0.684], [-7.738, 7.738, -0.684], [0.0, 0.0, -0.684], [-7.738, 5.804, 0.684], [0.0, 5.804, 0.684], [-3.869, 5.804, 0.684], [-7.738, 9.673, 0.684], [0.0, 1.935, 0.684], [-1.935, 5.804, 2.052], [-9.673, 9.673, 2.052], [-1.935, 1.935, 2.052], [-5.804, 5.804, 2.052], [-5.804, 9.673, 2.052], [-5.804, 3.869, 3.42], [1.935, 3.869, 3.42], [-1.935, 3.869, 3.42], [-5.804, 7.738, 3.42], [-9.673, 7.738, 3.42], [0.0, 3.869, 4.788], [-7.738, 7.738, 4.788], [0.0, 0.0, 4.788], [-3.869, 3.869, 4.788], [-3.869, 7.738, 4.788], [-0.0, 5.804, 6.16], [-7.737, 9.674, 6.16], [-0.002, 1.934, 6.161], [-3.869, 5.803, 6.162], [-7.738, 5.803, 6.16], [-5.805, 5.795, 7.534], [-9.673, 9.672, 7.53], [-5.802, 9.674, 7.533], [-1.937, 1.928, 7.534], [-1.934, 5.809, 7.534], [-1.934, 3.87, 8.893], [-5.804, 7.733, 8.895], [-9.67, 7.742, 8.904], [1.932, 3.861, 8.908], [-5.805, 3.867, 8.92], [-7.73, 7.74, 10.274], [-0.011, 3.853, 10.276], [-3.885, 7.722, 10.285], [-11.605, 7.737, 10.28], [-3.854, 3.878, 10.281], [0.017, 5.797, 11.599], [-7.751, 5.801, 11.608], [-7.723, 9.671, 11.623], [-0.015, 1.926, 11.636], [-3.875, 5.798, 11.651], [-1.904, 5.923, 13.155], [-9.669, 9.71, 13.167], [-5.836, 5.739, 13.178], [-1.954, 1.818, 13.187], [-5.796, 9.773, 13.183], [-10.207, 8.051, 15.495], [-2.016, 7.755, 15.504], [0.065, 5.609, 15.499], [2.306, 3.617, 15.512], [-7.317, 9.026, 15.537], [-7.918, 6.067, 15.518], [-4.978, 7.062, 15.58], [-2.929, 4.669, 15.566], [-0.613, 2.675, 15.583], [-1.198, 4.293, 18.153], [1.822, 5.174, 18.145], [-3.333, 6.431, 18.081], [-4.212, 3.415, 18.064], [-5.495, 8.615, 18.166], [-6.325, 5.591, 18.134], [-7.644, 10.734, 18.06], [-8.509, 7.722, 18.091], [0.995, 2.136, 18.095], [0.116, 5.592, 20.65], [-0.704, 2.604, 20.66], [-5.873, 3.915, 20.665], [-2.887, 4.733, 20.682], [-8.034, 6.038, 20.647], [-4.991, 6.922, 20.671], [-10.181, 8.191, 20.673], [-7.198, 9.023, 20.668], [2.31, 3.493, 20.659], [-1.201, 4.267, 23.262], [1.821, 5.135, 23.265], [-3.318, 6.44, 23.186], [-4.181, 3.412, 23.174], [-5.498, 8.572, 23.277], [-6.354, 5.597, 23.245], [-7.606, 10.728, 23.172], [-8.502, 7.711, 23.222], [0.971, 2.162, 23.201]]}}, {"contact_face": "(0001)", "contact_strains_percent": [4.4, 0.4], "area_angstrom2": 119.8, "formula": "Al72Cd92P80", "electron_barrier_eV": 1.27, "hole_barrier_eV": 0.99, "interface_energy_J_per_m2": 0.89, "rough_electron_barriers_at_the_semiconductors_upper_and_lower_faces_from_the_field_in_its_middle_eV": [1.34, 1.19], "k_mesh": [2, 2, 1], "largest_force_eV_per_angstrom": 0.073, "relaxation_settled": true, "thickest_mixed_layer_angstrom": 0.0, "contact_atoms": 92, "contact_atoms_over_3.6_angstrom_from_the_semiconductors": 75, "structure_from_the_learned_potential": {"lattice_angstrom": [[7.738, 7.738, 0.0], [-7.738, 7.738, 0.0], [1.229, -0.653, 43.315]], "species": ["Cd", "Cd", "Cd", "Cd", "Cd", "Cd", "Cd", "Cd", "Cd", "Cd", "Cd", "Cd", "Cd", "Cd", "Cd", "Cd", "Cd", "Cd", "Cd", "Cd", "Cd", "Cd", "Cd", "Cd", "P", "P", "P", "P", "P", "P", "P", "P", "Al", "Al", "Al", "Al", "Al", "Al", "Al", "Al", "P", "P", "P", "P", "P", "P", "P", "P", "Al", "Al", "Al", "Al", "Al", "Al", "Al", "Al", "P", "P", "P", "P", "P", "P", "P", "P", "Al", "Al", "Al", "Al", "Al", "Al", "Al", "Al", "P", "P", "P", "P", "P", "P", "P", "P", "Al", "Al", "Al", "Al", "Al", "Al", "Al", "Al", "P", "P", "P", "P", "P", "P", "P", "P", "Al", "Al", "Al", "Al", "Al", "Al", "Al", "Al", "P", "P", "P", "P", "P", "P", "P", "P", "Al", "Al", "Al", "Al", "Al", "Al", "Al", "Al", "P", "P", "P", "P", "P", "P", "P", "P", "Al", "Al", "Al", "Al", "Al", "Al", "Al", "Al", "P", "P", "P", "P", "P", "P", "P", "P", "Al", "Al", "Al", "Al", "Al", "Al", "Al", "Al", "P", "P", "P", "P", "P", "P", "P", "P", "Al", "Al", "Al", "Al", "Al", "Al", "Al", "Al", "P", "P", "P", "P", "P", "P", "P", "P", "Cd", "Cd", "Cd", "Cd", "Cd", "Cd", "Cd", "Cd", "Cd", "Cd", "Cd", "Cd", "Cd", "Cd", "Cd", "Cd", "Cd", "Cd", "Cd", "Cd", "Cd", "Cd", "Cd", "Cd", "Cd", "Cd", "Cd", "Cd", "Cd", "Cd", "Cd", "Cd", "Cd", "Cd", "Cd", "Cd", "Cd", "Cd", "Cd", "Cd", "Cd", "Cd", "Cd", "Cd", "Cd", "Cd", "Cd", "Cd", "Cd", "Cd", "Cd", "Cd", "Cd", "Cd", "Cd", "Cd", "Cd", "Cd", "Cd", "Cd", "Cd", "Cd", "Cd", "Cd", "Cd", "Cd", "Cd", "Cd"], "cartesian_positions_angstrom": [[-2.241, 8.292, -17.082], [-5.388, 8.296, -17.075], [-2.251, 3.282, -17.086], [2.342, 11.02, -17.087], [-3.825, 5.788, -16.979], [-0.608, 5.789, -16.988], [0.838, 8.374, -16.963], [0.697, 13.53, -16.98], [2.468, 5.796, -16.967], [0.833, 3.202, -17.001], [5.396, 5.798, -16.965], [-0.732, 0.656, -16.935], [-0.728, 10.926, -16.98], [3.911, 8.452, -16.728], [-3.823, 10.877, -16.765], [-2.27, 5.799, -14.548], [-5.362, 5.802, -14.546], [-5.756, 9.699, -14.557], [-1.991, 9.705, -14.557], [2.014, 9.648, -14.545], [5.737, 9.643, -14.54], [0.804, 5.809, -14.45], [-0.692, 13.545, -14.422], [3.917, 5.81, -14.233], [5.786, 7.652, -13.032], [-1.96, 11.694, -13.044], [1.966, 7.663, -13.03], [1.958, 3.945, -13.04], [-5.804, 7.751, -13.01], [-1.926, 7.758, -13.01], [1.93, 11.6, -13.008], [-1.932, 3.852, -13.001], [-3.865, 7.756, -11.659], [0.012, 7.74, -11.655], [3.868, 11.594, -11.653], [0.012, 3.871, -11.654], [-0.003, 15.473, -11.65], [-0.012, 11.612, -11.652], [3.868, 3.886, -11.608], [3.875, 7.722, -11.6], [0.001, 9.676, -10.281], [-3.868, 5.807, -10.287], [0.001, 1.935, -10.281], [-3.868, 9.68, -10.268], [0.003, 5.805, -10.274], [3.87, 9.669, -10.264], [-0.0, 13.542, -10.268], [3.87, 5.803, -10.225], [-1.939, 5.806, -8.912], [-1.929, 9.674, -8.901], [-5.794, 5.806, -8.911], [-1.928, 1.937, -8.898], [1.931, 9.675, -8.899], [-5.807, 9.673, -8.901], [1.92, 5.804, -8.882], [-1.92, 13.542, -8.88], [-1.935, 3.874, -7.531], [1.937, 11.612, -7.531], [-1.935, 7.738, -7.531], [-5.802, 7.738, -7.53], [1.93, 7.743, -7.523], [-1.929, 11.603, -7.521], [1.931, 3.864, -7.522], [5.808, 7.744, -7.522], [0.004, 0.001, -6.157], [-0.004, 3.869, -6.158], [-3.869, 3.869, -6.161], [-3.868, 7.739, -6.161], [3.87, 3.868, -6.158], [3.869, 7.74, -6.158], [-0.004, 7.74, -6.158], [0.006, 11.607, -6.157], [0.0, 1.935, -4.788], [0.0, 5.804, -4.788], [-3.869, 5.804, -4.788], [-3.869, 9.673, -4.788], [3.869, 5.804, -4.788], [3.869, 9.673, -4.788], [0.0, 9.673, -4.788], [0.0, 13.542, -4.788], [1.935, 13.542, -3.42], [1.935, 1.935, -3.42], [5.804, 9.673, -3.42], [-1.935, 5.804, -3.42], [-1.935, 9.673, -3.42], [-1.935, 13.542, -3.42], [1.935, 5.804, -3.42], [1.935, 9.673, -3.42], [-5.804, 7.738, -2.052], [1.935, 3.869, -2.052], [-1.935, 3.869, -2.052], [-1.935, 7.738, -2.052], [-1.935, 11.608, -2.052], [5.804, 7.738, -2.052], [1.935, 7.738, -2.052], [1.935, 11.608, -2.052], [-3.869, 3.869, -0.684], [-3.869, 7.738, -0.684], [0.0, 0.0, -0.684], [0.0, 3.869, -0.684], [0.0, 7.738, -0.684], [0.0, 11.608, -0.684], [3.869, 3.869, -0.684], [3.869, 7.738, -0.684], [-3.869, 5.804, 0.684], [-3.869, 9.673, 0.684], [0.0, 1.935, 0.684], [0.0, 5.804, 0.684], [0.0, 9.673, 0.684], [0.0, 13.542, 0.684], [3.869, 5.804, 0.684], [3.869, 9.673, 0.684], [5.804, 9.673, 2.052], [-1.935, 5.804, 2.052], [-5.804, 5.804, 2.052], [1.935, 1.935, 2.052], [1.935, 5.804, 2.052], [1.935, 9.673, 2.052], [-1.935, 9.673, 2.052], [5.804, 5.804, 2.052], [-1.935, 3.869, 3.42], [-1.935, 7.738, 3.42], [-5.804, 7.738, 3.42], [1.935, 3.869, 3.42], [1.935, 7.738, 3.42], [1.935, 11.608, 3.42], [-1.935, 11.608, 3.42], [5.804, 7.738, 3.42], [0.0, 0.0, 4.788], [0.0, 3.869, 4.788], [-3.869, 3.869, 4.788], [-3.869, 7.738, 4.788], [3.869, 3.869, 4.788], [3.869, 7.738, 4.788], [0.0, 7.738, 4.788], [0.0, 11.608, 4.788], [0.001, 1.935, 6.152], [-0.002, 5.801, 6.151], [-3.872, 5.803, 6.154], [-3.871, 9.673, 6.154], [3.871, 5.801, 6.152], [3.87, 9.675, 6.152], [-0.001, 9.675, 6.151], [0.002, 13.541, 6.152], [1.934, 9.684, 7.528], [1.934, 5.794, 7.527], [-1.933, 1.94, 7.531], [-5.805, 9.666, 7.536], [1.933, 13.548, 7.538], [-1.933, 13.538, 7.531], [-1.934, 9.675, 7.532], [-1.935, 5.802, 7.532], [1.934, 7.739, 8.872], [5.808, 7.738, 8.884], [-1.935, 7.738, 8.891], [-5.804, 7.737, 8.912], [1.933, 3.86, 8.902], [-1.934, 3.87, 8.906], [1.934, 11.616, 8.906], [-1.93, 11.606, 8.906], [3.867, 7.741, 10.246], [0.008, 7.741, 10.257], [-3.859, 7.736, 10.29], [7.727, 7.739, 10.29], [-3.869, 11.591, 10.284], [-3.87, 3.885, 10.292], [0.002, 3.858, 10.292], [0.003, 11.62, 10.298], [3.859, 5.809, 11.585], [3.858, 9.668, 11.596], [0.015, 9.667, 11.612], [0.015, 5.812, 11.605], [-3.858, 9.668, 11.645], [-3.858, 5.808, 11.656], [-0.015, 13.55, 11.655], [-0.018, 1.93, 11.648], [-5.805, 9.488, 13.175], [-5.806, 5.965, 13.192], [-1.898, 9.518, 13.177], [-1.889, 5.922, 13.18], [5.759, 9.553, 13.179], [5.753, 5.901, 13.173], [1.945, 9.542, 13.167], [1.948, 5.919, 13.151], [-4.181, 7.742, 15.361], [-7.161, 7.732, 15.4], [-1.151, 7.725, 15.505], [3.664, 10.27, 15.504], [3.655, 5.163, 15.472], [5.24, 7.719, 15.53], [0.412, 5.15, 15.544], [2.017, 7.719, 15.544], [0.417, 10.282, 15.581], [-0.957, 2.579, 15.774], [-0.944, 12.869, 15.753], [-2.662, 10.365, 15.813], [-2.669, 5.103, 15.821], [2.064, 2.686, 15.866], [2.072, 12.77, 15.884], [2.06, 4.276, 18.415], [0.52, 1.628, 18.338], [6.714, 6.824, 18.308], [-2.581, 11.992, 18.398], [0.495, 6.805, 18.181], [-1.038, 4.233, 18.398], [5.145, 9.362, 18.317], [3.614, 6.803, 18.133], [-1.039, 9.364, 18.316], [-2.595, 6.826, 18.342], [-4.133, 4.192, 18.385], [2.06, 9.356, 18.284], [-4.138, 9.369, 18.335], [-5.676, 6.826, 18.348], [0.508, 11.938, 18.385], [3.615, 5.143, 20.983], [2.055, 2.546, 21.018], [-7.246, 7.698, 20.986], [-1.04, 12.872, 21.028], [2.07, 7.689, 20.94], [0.514, 5.139, 20.99], [-1.047, 2.541, 21.016], [5.138, 7.696, 20.981], [0.515, 10.276, 20.977], [-1.017, 7.695, 20.976], [-2.588, 5.136, 21.037], [3.611, 10.276, 20.981], [-2.584, 10.285, 21.011], [-4.132, 7.699, 20.996], [2.048, 12.869, 21.034], [2.099, 4.222, 23.679], [0.511, 1.64, 23.61], [6.667, 6.822, 23.722], [-2.58, 11.931, 23.718], [0.571, 6.804, 23.657], [-1.015, 4.246, 23.654], [5.151, 9.376, 23.667], [3.648, 6.814, 23.696], [-1.035, 9.373, 23.618], [-2.582, 6.802, 23.689], [-4.148, 4.242, 23.65], [2.062, 9.375, 23.598], [-4.117, 9.374, 23.617], [-5.735, 6.807, 23.688], [0.48, 11.953, 23.679]]}, "structure_relaxed_in_r2scan": {"lattice_angstrom": [[7.738, 7.738, 0.0], [-7.738, 7.738, 0.0], [1.234, -0.68, 43.222]], "species": ["Cd", "Cd", "Cd", "Cd", "Cd", "Cd", "Cd", "Cd", "Cd", "Cd", "Cd", "Cd", "Cd", "Cd", "Cd", "Cd", "Cd", "Cd", "Cd", "Cd", "Cd", "Cd", "Cd", "Cd", "P", "P", "P", "P", "P", "P", "P", "P", "Al", "Al", "Al", "Al", "Al", "Al", "Al", "Al", "P", "P", "P", "P", "P", "P", "P", "P", "Al", "Al", "Al", "Al", "Al", "Al", "Al", "Al", "P", "P", "P", "P", "P", "P", "P", "P", "Al", "Al", "Al", "Al", "Al", "Al", "Al", "Al", "P", "P", "P", "P", "P", "P", "P", "P", "Al", "Al", "Al", "Al", "Al", "Al", "Al", "Al", "P", "P", "P", "P", "P", "P", "P", "P", "Al", "Al", "Al", "Al", "Al", "Al", "Al", "Al", "P", "P", "P", "P", "P", "P", "P", "P", "Al", "Al", "Al", "Al", "Al", "Al", "Al", "Al", "P", "P", "P", "P", "P", "P", "P", "P", "Al", "Al", "Al", "Al", "Al", "Al", "Al", "Al", "P", "P", "P", "P", "P", "P", "P", "P", "Al", "Al", "Al", "Al", "Al", "Al", "Al", "Al", "P", "P", "P", "P", "P", "P", "P", "P", "Al", "Al", "Al", "Al", "Al", "Al", "Al", "Al", "P", "P", "P", "P", "P", "P", "P", "P", "Cd", "Cd", "Cd", "Cd", "Cd", "Cd", "Cd", "Cd", "Cd", "Cd", "Cd", "Cd", "Cd", "Cd", "Cd", "Cd", "Cd", "Cd", "Cd", "Cd", "Cd", "Cd", "Cd", "Cd", "Cd", "Cd", "Cd", "Cd", "Cd", "Cd", "Cd", "Cd", "Cd", "Cd", "Cd", "Cd", "Cd", "Cd", "Cd", "Cd", "Cd", "Cd", "Cd", "Cd", "Cd", "Cd", "Cd", "Cd", "Cd", "Cd", "Cd", "Cd", "Cd", "Cd", "Cd", "Cd", "Cd", "Cd", "Cd", "Cd", "Cd", "Cd", "Cd", "Cd", "Cd", "Cd", "Cd", "Cd"], "cartesian_positions_angstrom": [[-2.236, 8.306, -17.088], [-5.389, 8.305, -17.08], [-2.255, 3.271, -17.07], [2.354, 11.011, -17.087], [-3.821, 5.798, -16.935], [-0.612, 5.793, -16.961], [0.842, 8.368, -16.956], [0.702, 13.532, -16.93], [2.463, 5.801, -17.017], [0.827, 3.202, -16.992], [5.394, 5.796, -16.998], [-0.753, 0.645, -16.951], [-0.728, 10.932, -17.002], [3.906, 8.423, -16.662], [-3.828, 10.904, -16.722], [-2.277, 5.779, -14.516], [-5.34, 5.785, -14.509], [-5.718, 9.716, -14.553], [-2.019, 9.727, -14.555], [2.018, 9.645, -14.534], [5.729, 9.631, -14.525], [0.735, 5.802, -14.431], [-0.646, 13.545, -14.401], [3.894, 5.813, -14.225], [5.787, 7.64, -13.043], [-1.956, 11.705, -13.054], [1.962, 7.655, -13.046], [1.954, 3.953, -13.048], [-5.81, 7.765, -13.025], [-1.926, 7.774, -13.028], [1.928, 11.579, -12.994], [-1.931, 3.829, -12.988], [-3.867, 7.766, -11.678], [0.009, 7.753, -11.666], [3.867, 11.578, -11.651], [0.014, 3.854, -11.653], [-0.004, 15.486, -11.656], [-0.016, 11.598, -11.652], [3.869, 3.882, -11.624], [3.873, 7.728, -11.615], [-0.0, 9.672, -10.277], [-3.867, 5.81, -10.308], [0.003, 1.93, -10.273], [-3.868, 9.68, -10.274], [-0.001, 5.807, -10.295], [3.87, 9.661, -10.259], [0.003, 13.543, -10.285], [3.869, 5.802, -10.245], [-1.941, 5.806, -8.925], [-1.933, 9.673, -8.902], [-5.792, 5.806, -8.922], [-1.929, 1.932, -8.897], [1.931, 9.671, -8.898], [-5.802, 9.672, -8.902], [1.918, 5.805, -8.897], [-1.919, 13.542, -8.894], [-1.935, 3.876, -7.539], [1.938, 11.613, -7.539], [-1.936, 7.734, -7.538], [-5.8, 7.734, -7.537], [1.93, 7.738, -7.527], [-1.93, 11.606, -7.529], [1.931, 3.868, -7.53], [5.809, 7.738, -7.526], [0.006, -0.0, -6.158], [-0.004, 3.87, -6.159], [-3.868, 3.87, -6.162], [-3.868, 7.738, -6.161], [3.87, 3.87, -6.159], [3.869, 7.738, -6.158], [-0.005, 7.738, -6.158], [0.006, 11.608, -6.159], [0.0, 1.935, -4.788], [0.0, 5.804, -4.788], [-3.869, 5.804, -4.788], [-3.869, 9.673, -4.788], [3.869, 5.804, -4.788], [3.869, 9.673, -4.788], [0.0, 9.673, -4.788], [0.0, 13.542, -4.788], [1.935, 13.542, -3.42], [1.935, 1.935, -3.42], [5.804, 9.673, -3.42], [-1.935, 5.804, -3.42], [-1.935, 9.673, -3.42], [-1.935, 13.542, -3.42], [1.935, 5.804, -3.42], [1.935, 9.673, -3.42], [-5.804, 7.738, -2.052], [1.935, 3.869, -2.052], [-1.935, 3.869, -2.052], [-1.935, 7.738, -2.052], [-1.935, 11.608, -2.052], [5.804, 7.738, -2.052], [1.935, 7.738, -2.052], [1.935, 11.608, -2.052], [-3.869, 3.869, -0.684], [-3.869, 7.738, -0.684], [0.0, 0.0, -0.684], [0.0, 3.869, -0.684], [0.0, 7.738, -0.684], [0.0, 11.608, -0.684], [3.869, 3.869, -0.684], [3.869, 7.738, -0.684], [-3.869, 5.804, 0.684], [-3.869, 9.673, 0.684], [0.0, 1.935, 0.684], [0.0, 5.804, 0.684], [0.0, 9.673, 0.684], [0.0, 13.542, 0.684], [3.869, 5.804, 0.684], [3.869, 9.673, 0.684], [5.804, 9.673, 2.052], [-1.935, 5.804, 2.052], [-5.804, 5.804, 2.052], [1.935, 1.935, 2.052], [1.935, 5.804, 2.052], [1.935, 9.673, 2.052], [-1.935, 9.673, 2.052], [5.804, 5.804, 2.052], [-1.935, 3.869, 3.42], [-1.935, 7.738, 3.42], [-5.804, 7.738, 3.42], [1.935, 3.869, 3.42], [1.935, 7.738, 3.42], [1.935, 11.608, 3.42], [-1.935, 11.608, 3.42], [5.804, 7.738, 3.42], [0.0, 0.0, 4.788], [0.0, 3.869, 4.788], [-3.869, 3.869, 4.788], [-3.869, 7.738, 4.788], [3.869, 3.869, 4.788], [3.869, 7.738, 4.788], [0.0, 7.738, 4.788], [0.0, 11.608, 4.788], [0.001, 1.935, 6.162], [-0.002, 5.801, 6.16], [-3.872, 5.804, 6.163], [-3.87, 9.673, 6.165], [3.87, 5.8, 6.161], [3.87, 9.675, 6.16], [0.001, 9.675, 6.16], [0.002, 13.542, 6.162], [1.935, 9.683, 7.534], [1.933, 5.792, 7.533], [-1.935, 1.939, 7.535], [-5.805, 9.664, 7.542], [1.933, 13.547, 7.543], [-1.934, 13.536, 7.534], [-1.932, 9.675, 7.536], [-1.935, 5.8, 7.536], [1.935, 7.737, 8.885], [5.804, 7.737, 8.894], [-1.931, 7.736, 8.901], [-5.807, 7.736, 8.928], [1.93, 3.858, 8.916], [-1.938, 3.869, 8.917], [1.935, 11.615, 8.919], [-1.927, 11.606, 8.917], [3.866, 7.738, 10.257], [0.01, 7.738, 10.266], [-3.854, 7.733, 10.292], [7.717, 7.736, 10.294], [-3.868, 11.585, 10.286], [-3.871, 3.877, 10.302], [-0.005, 3.85, 10.299], [0.006, 11.614, 10.306], [3.87, 5.801, 11.591], [3.855, 9.662, 11.614], [0.014, 9.664, 11.623], [0.008, 5.804, 11.612], [-3.858, 9.664, 11.648], [-3.851, 5.804, 11.665], [-0.01, 13.546, 11.666], [-0.039, 1.925, 11.659], [-5.817, 9.41, 13.149], [-5.8, 6.111, 13.167], [-1.903, 9.503, 13.178], [-1.892, 6.003, 13.182], [5.748, 9.535, 13.204], [5.763, 5.963, 13.174], [1.938, 9.534, 13.18], [1.948, 5.969, 13.132], [-4.16, 7.763, 15.303], [-7.162, 7.755, 15.427], [-1.14, 7.733, 15.514], [3.649, 10.285, 15.536], [3.662, 5.163, 15.43], [5.252, 7.712, 15.573], [0.423, 5.157, 15.542], [2.03, 7.707, 15.529], [0.453, 10.292, 15.63], [-0.974, 2.6, 15.804], [-0.944, 12.857, 15.767], [-2.652, 10.375, 15.819], [-2.647, 5.101, 15.854], [2.064, 2.696, 15.842], [2.085, 12.802, 15.886], [2.067, 4.274, 18.421], [0.53, 1.627, 18.311], [6.706, 6.823, 18.322], [-2.595, 11.985, 18.414], [0.495, 6.819, 18.176], [-1.017, 4.23, 18.407], [5.154, 9.366, 18.345], [3.612, 6.814, 18.127], [-1.047, 9.376, 18.314], [-2.601, 6.835, 18.343], [-4.133, 4.191, 18.403], [2.053, 9.368, 18.304], [-4.142, 9.368, 18.294], [-5.68, 6.832, 18.355], [0.506, 11.94, 18.402], [3.616, 5.131, 20.976], [2.058, 2.538, 21.002], [-7.254, 7.688, 20.953], [-1.04, 12.861, 21.03], [2.073, 7.681, 20.897], [0.518, 5.127, 20.976], [-1.041, 2.537, 20.997], [5.136, 7.679, 20.971], [0.509, 10.271, 20.976], [-1.01, 7.69, 20.948], [-2.591, 5.124, 21.009], [3.61, 10.271, 20.971], [-2.591, 10.279, 21.017], [-4.132, 7.695, 20.961], [2.045, 12.86, 21.028], [2.087, 4.203, 23.656], [0.486, 1.634, 23.538], [6.663, 6.815, 23.672], [-2.583, 11.906, 23.68], [0.578, 6.791, 23.61], [-1.016, 4.246, 23.618], [5.146, 9.376, 23.595], [3.651, 6.802, 23.632], [-1.023, 9.364, 23.549], [-2.581, 6.804, 23.638], [-4.144, 4.25, 23.606], [2.08, 9.364, 23.524], [-4.136, 9.366, 23.553], [-5.74, 6.8, 23.656], [0.49, 11.943, 23.647]]}}, {"contact_face": "(0001)", "contact_strains_percent": [2.6, -4.2], "area_angstrom2": 89.8, "formula": "Al48Cd60P53", "electron_barrier_eV": 1.11, "hole_barrier_eV": 1.15, "interface_energy_J_per_m2": 0.92, "rough_electron_barriers_at_the_semiconductors_upper_and_lower_faces_from_the_field_in_its_middle_eV": [1.39, 0.83], "k_mesh": [4, 4, 1], "largest_force_eV_per_angstrom": 0.097, "relaxation_settled": true, "thickest_mixed_layer_angstrom": 0.0, "contact_atoms": 60, "contact_atoms_over_3.6_angstrom_from_the_semiconductors": 47, "structure_from_the_learned_potential": {"lattice_angstrom": [[3.869, 7.738, 0.0], [-7.738, 7.738, 0.0], [2.007, -3.841, 38.481]], "species": ["Cd", "Cd", "Cd", "Cd", "Cd", "Cd", "Cd", "Cd", "Cd", "Cd", "Cd", "Cd", "Cd", "Cd", "Cd", "Cd", "Cd", "P", "P", "P", "P", "P", "Cd", "Al", "Al", "Al", "Al", "Al", "Al", "P", "P", "P", "P", "P", "P", "Al", "Al", "Al", "Al", "Al", "Al", "P", "P", "P", "P", "P", "P", "Al", "Al", "Al", "Al", "Al", "Al", "P", "P", "P", "P", "P", "P", "Al", "Al", "Al", "Al", "Al", "Al", "P", "P", "P", "P", "P", "P", "Al", "Al", "Al", "Al", "Al", "Al", "P", "P", "P", "P", "P", "P", "Al", "Al", "Al", "Al", "Al", "Al", "P", "P", "P", "P", "P", "P", "Al", "Al", "Al", "Al", "Al", "Al", "P", "P", "P", "P", "P", "P", "Al", "Al", "Al", "Al", "Al", "Al", "P", "P", "P", "P", "P", "P", "Cd", "Cd", "Cd", "Cd", "Cd", "Cd", "Cd", "Cd", "Cd", "Cd", "Cd", "Cd", "Cd", "Cd", "Cd", "Cd", "Cd", "Cd", "Cd", "Cd", "Cd", "Cd", "Cd", "Cd", "Cd", "Cd", "Cd", "Cd", "Cd", "Cd", "Cd", "Cd", "Cd", "Cd", "Cd", "Cd", "Cd", "Cd", "Cd", "Cd", "Cd", "Cd"], "cartesian_positions_angstrom": [[-1.227, 12.125, -14.455], [0.817, 4.306, -14.551], [-1.024, 7.034, -14.494], [-6.54, 6.952, -14.436], [0.428, 9.567, -14.235], [1.956, 6.89, -14.009], [-2.094, 4.406, -14.15], [-0.527, 1.742, -14.141], [-5.362, 9.492, -13.634], [-4.104, 12.174, -14.053], [-2.436, 9.547, -13.576], [-3.766, 6.884, -13.375], [0.016, 11.788, -11.824], [0.057, 7.805, -11.805], [-0.113, 3.812, -11.827], [-3.887, 15.299, -11.784], [-3.835, 11.068, -11.303], [-3.877, 6.031, -10.264], [-0.002, 5.804, -10.329], [0.013, 1.839, -10.294], [-3.856, 13.317, -10.266], [-0.012, 9.804, -10.301], [-3.878, 8.491, -10.593], [-1.941, 13.537, -8.91], [-1.91, 5.826, -8.94], [1.92, 5.778, -8.955], [-1.933, 1.94, -8.926], [-5.884, 9.665, -8.84], [-1.876, 9.709, -8.859], [-5.81, 7.721, -7.512], [-1.926, 7.748, -7.534], [1.927, 7.726, -7.568], [-1.928, 3.883, -7.558], [1.938, 3.872, -7.532], [-1.933, 11.625, -7.512], [-0.03, 0.002, -6.159], [-0.011, 3.869, -6.161], [0.018, 7.74, -6.161], [0.025, 11.605, -6.16], [-3.862, 7.74, -6.151], [-3.873, 11.608, -6.15], [0.0, 1.935, -4.788], [0.0, 5.804, -4.788], [0.0, 9.673, -4.788], [-3.869, 5.804, -4.788], [-3.869, 9.673, -4.788], [-3.869, 13.542, -4.788], [-5.804, 5.804, -3.42], [-5.804, 9.673, -3.42], [1.935, 5.804, -3.42], [1.935, 9.673, -3.42], [-1.935, 5.804, -3.42], [-1.935, 9.673, -3.42], [-5.804, 7.738, -2.052], [-5.804, 11.608, -2.052], [1.935, 7.738, -2.052], [-1.935, 3.869, -2.052], [-1.935, 7.738, -2.052], [-1.935, 11.608, -2.052], [0.0, 11.608, -0.684], [-3.869, 7.738, -0.684], [-3.869, 11.608, -0.684], [0.0, 0.0, -0.684], [0.0, 3.869, -0.684], [0.0, 7.738, -0.684], [-3.869, 5.804, 0.684], [-3.869, 9.673, 0.684], [-3.869, 13.542, 0.684], [0.0, 1.935, 0.684], [0.0, 5.804, 0.684], [0.0, 9.673, 0.684], [1.935, 9.673, 2.052], [-1.935, 5.804, 2.052], [-1.935, 9.673, 2.052], [-1.935, 13.542, 2.052], [-5.804, 9.673, 2.052], [1.935, 5.804, 2.052], [-1.935, 3.869, 3.42], [-1.935, 7.738, 3.42], [-1.935, 11.608, 3.42], [-5.804, 7.738, 3.42], [-5.804, 11.608, 3.42], [1.935, 7.738, 3.42], [0.0, 0.0, 4.788], [0.0, 3.869, 4.788], [0.0, 7.738, 4.788], [-3.869, 3.869, 4.788], [-3.869, 7.738, 4.788], [-3.869, 11.608, 4.788], [-0.002, 1.933, 6.153], [-0.001, 5.805, 6.154], [0.0, 9.671, 6.15], [-3.867, 5.805, 6.155], [-3.869, 9.672, 6.151], [-3.87, 13.543, 6.154], [-5.803, 9.669, 7.528], [-5.803, 5.806, 7.532], [-1.933, 9.668, 7.528], [1.933, 5.808, 7.533], [-1.938, 1.936, 7.533], [-1.933, 5.802, 7.538], [1.929, 3.866, 8.887], [-1.926, 11.603, 8.887], [-5.801, 7.739, 8.903], [-1.938, 3.866, 8.904], [-1.933, 7.74, 8.905], [1.933, 7.743, 8.905], [-3.865, 11.598, 10.248], [0.002, 3.853, 10.28], [-3.874, 3.872, 10.29], [-3.867, 7.733, 10.291], [0.002, 0.016, 10.285], [0.0, 7.746, 10.292], [-3.855, 13.534, 11.578], [-3.882, 9.679, 11.609], [-0.025, 5.798, 11.61], [0.013, 9.677, 11.645], [-3.875, 5.807, 11.65], [0.006, 1.932, 11.659], [1.934, 5.67, 13.094], [-1.942, 9.768, 13.155], [-1.931, 5.586, 13.186], [-1.957, 13.465, 13.179], [-1.933, 2.132, 13.209], [-5.792, 9.808, 13.202], [-0.522, 3.873, 15.343], [-3.44, 3.927, 15.338], [-4.087, 14.325, 15.316], [-3.769, 9.007, 15.424], [-2.466, 11.622, 15.581], [-5.364, 11.66, 15.535], [0.7, 6.528, 15.658], [-0.827, 9.068, 15.818], [-5.081, 6.482, 15.91], [-6.658, 9.065, 15.985], [-2.18, 6.519, 15.972], [2.056, 9.055, 16.033], [-5.322, 9.91, 18.671], [-3.694, 7.311, 18.563], [-2.089, 4.684, 18.439], [-0.49, 2.148, 18.66], [-6.611, 7.29, 18.632], [-1.137, 12.445, 18.603], [0.452, 9.878, 18.569], [2.11, 7.25, 18.612], [-4.018, 12.478, 18.185], [-2.438, 9.897, 18.493], [-0.8, 7.258, 18.776], [0.808, 4.703, 18.286], [-5.295, 11.665, 21.295], [-3.662, 9.05, 21.292], [-2.054, 6.416, 21.956], [-0.493, 3.948, 21.316], [-6.607, 9.071, 21.51], [-4.936, 6.452, 21.33], [-3.366, 3.921, 21.314], [2.118, 9.081, 21.424], [-3.989, 14.211, 21.44], [-2.418, 11.642, 21.566], [-0.8, 9.036, 21.418], [0.827, 6.466, 21.433]]}, "structure_relaxed_in_r2scan": {"lattice_angstrom": [[3.869, 7.738, 0.0], [-7.738, 7.738, 0.0], [1.945, -3.951, 38.469]], "species": ["Cd", "Cd", "Cd", "Cd", "Cd", "Cd", "Cd", "Cd", "Cd", "Cd", "Cd", "Cd", "Cd", "Cd", "Cd", "Cd", "Cd", "P", "P", "P", "P", "P", "Cd", "Al", "Al", "Al", "Al", "Al", "Al", "P", "P", "P", "P", "P", "P", "Al", "Al", "Al", "Al", "Al", "Al", "P", "P", "P", "P", "P", "P", "Al", "Al", "Al", "Al", "Al", "Al", "P", "P", "P", "P", "P", "P", "Al", "Al", "Al", "Al", "Al", "Al", "P", "P", "P", "P", "P", "P", "Al", "Al", "Al", "Al", "Al", "Al", "P", "P", "P", "P", "P", "P", "Al", "Al", "Al", "Al", "Al", "Al", "P", "P", "P", "P", "P", "P", "Al", "Al", "Al", "Al", "Al", "Al", "P", "P", "P", "P", "P", "P", "Al", "Al", "Al", "Al", "Al", "Al", "P", "P", "P", "P", "P", "P", "Cd", "Cd", "Cd", "Cd", "Cd", "Cd", "Cd", "Cd", "Cd", "Cd", "Cd", "Cd", "Cd", "Cd", "Cd", "Cd", "Cd", "Cd", "Cd", "Cd", "Cd", "Cd", "Cd", "Cd", "Cd", "Cd", "Cd", "Cd", "Cd", "Cd", "Cd", "Cd", "Cd", "Cd", "Cd", "Cd", "Cd", "Cd", "Cd", "Cd", "Cd", "Cd"], "cartesian_positions_angstrom": [[-1.25, 12.059, -14.451], [0.831, 4.318, -14.554], [-1.068, 7.01, -14.467], [-6.488, 6.957, -14.423], [0.413, 9.526, -14.284], [1.971, 6.89, -13.997], [-2.102, 4.371, -14.166], [-0.521, 1.756, -14.155], [-5.357, 9.499, -13.539], [-4.097, 12.146, -14.045], [-2.397, 9.521, -13.376], [-3.762, 6.838, -13.24], [0.044, 11.803, -11.815], [0.083, 7.801, -11.815], [-0.169, 3.806, -11.834], [-3.908, 15.314, -11.796], [-3.806, 11.089, -11.247], [-3.885, 6.052, -10.248], [-0.007, 5.802, -10.328], [-0.01, 1.84, -10.284], [-3.862, 13.343, -10.256], [0.035, 9.802, -10.306], [-3.868, 8.518, -10.573], [-1.947, 13.549, -8.902], [-1.91, 5.838, -8.942], [1.91, 5.772, -8.948], [-1.922, 1.94, -8.903], [-5.895, 9.65, -8.869], [-1.819, 9.702, -8.879], [-5.818, 7.727, -7.505], [-1.926, 7.756, -7.536], [1.925, 7.719, -7.561], [-1.929, 3.894, -7.555], [1.935, 3.857, -7.542], [-1.933, 11.618, -7.527], [-0.029, 0.0, -6.156], [-0.006, 3.868, -6.164], [0.015, 7.74, -6.159], [0.018, 11.607, -6.162], [-3.866, 7.741, -6.156], [-3.875, 11.606, -6.157], [0.0, 1.935, -4.788], [0.0, 5.804, -4.788], [0.0, 9.673, -4.788], [-3.869, 5.804, -4.788], [-3.869, 9.673, -4.788], [-3.869, 13.542, -4.788], [-5.804, 5.804, -3.42], [-5.804, 9.673, -3.42], [1.935, 5.804, -3.42], [1.935, 9.673, -3.42], [-1.935, 5.804, -3.42], [-1.935, 9.673, -3.42], [-5.804, 7.738, -2.052], [-5.804, 11.608, -2.052], [1.935, 7.738, -2.052], [-1.935, 3.869, -2.052], [-1.935, 7.738, -2.052], [-1.935, 11.608, -2.052], [0.0, 11.608, -0.684], [-3.869, 7.738, -0.684], [-3.869, 11.608, -0.684], [0.0, 0.0, -0.684], [0.0, 3.869, -0.684], [0.0, 7.738, -0.684], [-3.869, 5.804, 0.684], [-3.869, 9.673, 0.684], [-3.869, 13.542, 0.684], [0.0, 1.935, 0.684], [0.0, 5.804, 0.684], [0.0, 9.673, 0.684], [1.935, 9.673, 2.052], [-1.935, 5.804, 2.052], [-1.935, 9.673, 2.052], [-1.935, 13.542, 2.052], [-5.804, 9.673, 2.052], [1.935, 5.804, 2.052], [-1.935, 3.869, 3.42], [-1.935, 7.738, 3.42], [-1.935, 11.608, 3.42], [-5.804, 7.738, 3.42], [-5.804, 11.608, 3.42], [1.935, 7.738, 3.42], [0.0, 0.0, 4.788], [0.0, 3.869, 4.788], [0.0, 7.738, 4.788], [-3.869, 3.869, 4.788], [-3.869, 7.738, 4.788], [-3.869, 11.608, 4.788], [0.0, 1.934, 6.157], [-0.0, 5.804, 6.159], [0.001, 9.672, 6.154], [-3.867, 5.805, 6.16], [-3.869, 9.672, 6.154], [-3.868, 13.544, 6.157], [-5.801, 9.668, 7.532], [-5.803, 5.81, 7.535], [-1.935, 9.672, 7.527], [1.936, 5.807, 7.534], [-1.936, 1.937, 7.533], [-1.933, 5.802, 7.541], [1.938, 3.866, 8.894], [-1.932, 11.607, 8.892], [-5.8, 7.741, 8.913], [-1.937, 3.864, 8.908], [-1.935, 7.745, 8.903], [1.936, 7.743, 8.904], [-3.863, 11.6, 10.266], [0.01, 3.853, 10.278], [-3.881, 3.874, 10.286], [-3.86, 7.736, 10.295], [-0.002, 0.011, 10.288], [-0.0, 7.751, 10.28], [-3.857, 13.538, 11.599], [-3.878, 9.678, 11.627], [-0.025, 5.806, 11.591], [0.016, 9.676, 11.639], [-3.864, 5.809, 11.642], [0.009, 1.928, 11.656], [1.912, 5.657, 13.096], [-1.929, 9.781, 13.155], [-1.917, 5.481, 13.153], [-1.941, 13.486, 13.176], [-1.927, 2.279, 13.171], [-5.799, 9.819, 13.203], [-0.516, 3.874, 15.331], [-3.45, 3.936, 15.242], [-4.078, 14.338, 15.296], [-3.77, 9.032, 15.418], [-2.462, 11.65, 15.593], [-5.358, 11.668, 15.488], [0.704, 6.521, 15.682], [-0.82, 9.09, 15.838], [-5.074, 6.515, 15.904], [-6.658, 9.075, 16.024], [-2.184, 6.542, 15.946], [2.059, 9.057, 16.053], [-5.301, 9.943, 18.715], [-3.685, 7.313, 18.553], [-2.072, 4.674, 18.336], [-0.48, 2.154, 18.668], [-6.603, 7.298, 18.658], [-1.114, 12.458, 18.612], [0.462, 9.886, 18.547], [2.132, 7.246, 18.664], [-4.008, 12.49, 18.113], [-2.428, 9.905, 18.414], [-0.787, 7.252, 18.792], [0.809, 4.705, 18.22], [-5.306, 11.648, 21.333], [-3.679, 9.041, 21.273], [-2.062, 6.382, 21.96], [-0.51, 3.939, 21.267], [-6.626, 9.056, 21.506], [-4.952, 6.434, 21.317], [-3.375, 3.917, 21.294], [2.097, 9.086, 21.479], [-3.998, 14.188, 21.511], [-2.42, 11.62, 21.621], [-0.829, 9.008, 21.405], [0.816, 6.447, 21.38]]}}, {"contact_face": "(10-10)", "contact_strains_percent": [5.9, 3.2], "area_angstrom2": 74.9, "formula": "Al40Cd44P44", "electron_barrier_eV": 1.06, "hole_barrier_eV": 1.2, "interface_energy_J_per_m2": 0.95, "rough_electron_barriers_at_the_semiconductors_upper_and_lower_faces_from_the_field_in_its_middle_eV": [1.56, 0.55], "k_mesh": [4, 4, 1], "largest_force_eV_per_angstrom": 0.079, "relaxation_settled": true, "thickest_mixed_layer_angstrom": 0.0, "contact_atoms": 44, "contact_atoms_over_3.6_angstrom_from_the_semiconductors": 33, "structure_from_the_learned_potential": {"lattice_angstrom": [[3.869, 7.738, 0.0], [-7.738, 3.869, 0.0], [-1.556, 0.506, 37.235]], "species": ["Cd", "Cd", "Cd", "Cd", "Cd", "Cd", "Cd", "Cd", "Cd", "Cd", "P", "P", "P", "P", "Cd", "Al", "Al", "Al", "Al", "Al", "P", "P", "P", "P", "P", "Al", "Al", "Al", "Al", "Al", "P", "P", "P", "P", "P", "Al", "Al", "Al", "Al", "Al", "P", "P", "P", "P", "P", "Al", "Al", "Al", "Al", "Al", "P", "P", "P", "P", "P", "Al", "Al", "Al", "Al", "Al", "P", "P", "P", "P", "P", "Al", "Al", "Al", "Al", "Al", "P", "P", "P", "P", "P", "Al", "Al", "Al", "Al", "Al", "P", "P", "P", "P", "P", "Al", "Al", "Al", "Al", "Al", "P", "P", "P", "P", "P", "Cd", "Cd", "Cd", "Cd", "Cd", "Cd", "Cd", "Cd", "Cd", "Cd", "Cd", "Cd", "Cd", "Cd", "Cd", "Cd", "Cd", "Cd", "Cd", "Cd", "Cd", "Cd", "Cd", "Cd", "Cd", "Cd", "Cd", "Cd", "Cd", "Cd", "Cd", "Cd", "Cd"], "cartesian_positions_angstrom": [[-2.433, 4.386, -14.237], [-5.562, 4.621, -14.337], [0.302, 5.529, -14.178], [2.707, 7.236, -14.085], [-3.596, 6.641, -12.684], [-2.502, 9.642, -13.267], [0.122, 7.736, -12.003], [-0.028, 3.704, -11.88], [-4.198, 3.871, -11.881], [-3.945, 11.139, -11.356], [0.032, 5.765, -10.395], [-3.872, 1.948, -10.331], [-0.01, 1.764, -10.287], [-3.863, 5.957, -10.2], [-3.86, 8.536, -10.399], [-1.853, 5.798, -8.95], [-5.858, 5.812, -8.907], [-1.938, 1.948, -8.945], [1.837, 5.821, -8.878], [-1.802, 9.683, -8.835], [-1.918, 7.718, -7.528], [-5.817, 7.743, -7.522], [1.936, 7.757, -7.547], [-1.925, 3.875, -7.56], [-5.803, 3.884, -7.526], [0.016, 7.739, -6.145], [-3.846, 3.873, -6.161], [-3.868, 7.737, -6.155], [-0.006, -0.002, -6.155], [-0.017, 3.87, -6.149], [0.0, 9.673, -4.788], [-3.869, 5.804, -4.788], [-3.869, 9.673, -4.788], [0.0, 1.935, -4.788], [0.0, 5.804, -4.788], [1.935, 5.804, -3.42], [-1.935, 1.935, -3.42], [-1.935, 5.804, -3.42], [-1.935, 9.673, -3.42], [-5.804, 5.804, -3.42], [1.935, 7.738, -2.052], [-1.935, 3.869, -2.052], [-1.935, 7.738, -2.052], [-5.804, 3.869, -2.052], [1.935, 3.869, -2.052], [-3.869, 7.738, -0.684], [0.0, 0.0, -0.684], [0.0, 3.869, -0.684], [0.0, 7.738, -0.684], [-3.869, 3.869, -0.684], [-3.869, 9.673, 0.684], [0.0, 1.935, 0.684], [0.0, 5.804, 0.684], [-3.869, 1.935, 0.684], [-3.869, 5.804, 0.684], [-1.935, 5.804, 2.052], [-1.935, 9.673, 2.052], [-5.804, 5.804, 2.052], [1.935, 5.804, 2.052], [-1.935, 1.935, 2.052], [-1.935, 7.738, 3.42], [-5.804, 3.869, 3.42], [1.935, 3.869, 3.42], [1.935, 7.738, 3.42], [-1.935, 3.869, 3.42], [0.0, 3.869, 4.788], [0.0, 7.738, 4.788], [-3.869, 3.869, 4.788], [-3.869, 7.738, 4.788], [0.0, 0.0, 4.788], [-0.005, 5.804, 6.149], [-3.868, 1.935, 6.15], [-3.865, 5.805, 6.152], [-3.87, 9.673, 6.151], [-0.001, 1.933, 6.15], [-1.933, 9.669, 7.532], [-5.802, 5.799, 7.528], [-1.934, 5.81, 7.542], [1.929, 5.807, 7.525], [-1.934, 1.937, 7.532], [-5.809, 3.865, 8.894], [-1.93, 3.869, 8.9], [-5.801, 7.74, 8.882], [-1.922, 7.744, 8.914], [1.922, 7.738, 8.893], [-3.872, 3.844, 10.276], [-3.883, 11.598, 10.268], [0.017, 3.886, 10.278], [0.011, 7.744, 10.318], [-3.876, 7.744, 10.274], [-0.045, 1.936, 11.583], [-3.863, 5.792, 11.583], [-0.006, 9.681, 11.678], [-3.86, 9.673, 11.618], [0.027, 5.801, 11.651], [-1.929, 2.105, 13.235], [-5.827, 5.65, 13.085], [-1.952, 5.801, 13.177], [1.972, 5.916, 13.219], [-1.953, 9.651, 13.247], [0.119, 1.94, 15.401], [-4.53, 6.808, 15.36], [1.416, 8.02, 15.445], [-1.544, 7.531, 15.39], [-3.872, 9.814, 15.557], [0.73, 4.953, 15.666], [-5.182, 3.735, 15.436], [-2.211, 4.078, 15.526], [-3.309, 7.64, 17.821], [-6.143, 6.38, 17.94], [-0.367, 8.65, 17.764], [-1.403, 1.902, 17.914], [1.996, 6.426, 18.045], [-0.925, 5.234, 18.056], [-2.891, 11.078, 18.02], [-3.766, 4.12, 18.024], [-5.156, 8.082, 20.06], [-0.122, 2.832, 20.368], [-2.064, 8.958, 20.132], [0.88, 9.468, 20.39], [0.237, 6.452, 20.458], [-2.764, 5.698, 20.336], [-4.466, 11.06, 20.782], [-5.444, 4.332, 20.488], [-6.65, 8.357, 22.57], [-1.838, 2.9, 22.82], [-3.404, 7.853, 22.432], [-1.075, 9.83, 22.804]]}, "structure_relaxed_in_r2scan": {"lattice_angstrom": [[3.869, 7.738, 0.0], [-7.738, 3.869, 0.0], [-1.56, 0.534, 37.318]], "species": ["Cd", "Cd", "Cd", "Cd", "Cd", "Cd", "Cd", "Cd", "Cd", "Cd", "P", "P", "P", "P", "Cd", "Al", "Al", "Al", "Al", "Al", "P", "P", "P", "P", "P", "Al", "Al", "Al", "Al", "Al", "P", "P", "P", "P", "P", "Al", "Al", "Al", "Al", "Al", "P", "P", "P", "P", "P", "Al", "Al", "Al", "Al", "Al", "P", "P", "P", "P", "P", "Al", "Al", "Al", "Al", "Al", "P", "P", "P", "P", "P", "Al", "Al", "Al", "Al", "Al", "P", "P", "P", "P", "P", "Al", "Al", "Al", "Al", "Al", "P", "P", "P", "P", "P", "Al", "Al", "Al", "Al", "Al", "P", "P", "P", "P", "P", "Cd", "Cd", "Cd", "Cd", "Cd", "Cd", "Cd", "Cd", "Cd", "Cd", "Cd", "Cd", "Cd", "Cd", "Cd", "Cd", "Cd", "Cd", "Cd", "Cd", "Cd", "Cd", "Cd", "Cd", "Cd", "Cd", "Cd", "Cd", "Cd", "Cd", "Cd", "Cd", "Cd"], "cartesian_positions_angstrom": [[-2.45, 4.334, -14.202], [-5.558, 4.532, -14.334], [0.256, 5.431, -14.252], [2.589, 7.172, -14.112], [-3.538, 6.629, -12.687], [-2.488, 9.575, -13.158], [0.276, 7.734, -12.031], [-0.074, 3.718, -11.91], [-4.249, 3.901, -11.838], [-4.012, 11.269, -11.505], [0.03, 5.768, -10.393], [-3.853, 1.939, -10.326], [-0.007, 1.802, -10.274], [-3.87, 6.028, -10.194], [-3.846, 8.627, -10.47], [-1.862, 5.804, -8.958], [-5.848, 5.829, -8.914], [-1.933, 1.95, -8.937], [1.792, 5.794, -8.856], [-1.697, 9.675, -8.774], [-1.919, 7.711, -7.517], [-5.826, 7.736, -7.502], [1.937, 7.747, -7.551], [-1.933, 3.881, -7.557], [-5.805, 3.893, -7.53], [0.02, 7.737, -6.142], [-3.85, 3.875, -6.159], [-3.873, 7.738, -6.151], [-0.008, -0.004, -6.155], [-0.028, 3.872, -6.146], [0.0, 9.673, -4.788], [-3.869, 5.804, -4.788], [-3.869, 9.673, -4.788], [0.0, 1.935, -4.788], [0.0, 5.804, -4.788], [1.935, 5.804, -3.42], [-1.935, 1.935, -3.42], [-1.935, 5.804, -3.42], [-1.935, 9.673, -3.42], [-5.804, 5.804, -3.42], [1.935, 7.738, -2.052], [-1.935, 3.869, -2.052], [-1.935, 7.738, -2.052], [-5.804, 3.869, -2.052], [1.935, 3.869, -2.052], [-3.869, 7.738, -0.684], [0.0, 0.0, -0.684], [0.0, 3.869, -0.684], [0.0, 7.738, -0.684], [-3.869, 3.869, -0.684], [-3.869, 9.673, 0.684], [0.0, 1.935, 0.684], [0.0, 5.804, 0.684], [-3.869, 1.935, 0.684], [-3.869, 5.804, 0.684], [-1.935, 5.804, 2.052], [-1.935, 9.673, 2.052], [-5.804, 5.804, 2.052], [1.935, 5.804, 2.052], [-1.935, 1.935, 2.052], [-1.935, 7.738, 3.42], [-5.804, 3.869, 3.42], [1.935, 3.869, 3.42], [1.935, 7.738, 3.42], [-1.935, 3.869, 3.42], [0.0, 3.869, 4.788], [0.0, 7.738, 4.788], [-3.869, 3.869, 4.788], [-3.869, 7.738, 4.788], [0.0, 0.0, 4.788], [-0.003, 5.804, 6.147], [-3.866, 1.935, 6.148], [-3.863, 5.805, 6.151], [-3.865, 9.672, 6.148], [0.002, 1.934, 6.147], [-1.929, 9.67, 7.528], [-5.8, 5.8, 7.521], [-1.931, 5.809, 7.537], [1.934, 5.807, 7.516], [-1.93, 1.939, 7.525], [-5.803, 3.866, 8.883], [-1.922, 3.87, 8.892], [-5.794, 7.741, 8.868], [-1.916, 7.744, 8.905], [1.926, 7.738, 8.877], [-3.867, 3.853, 10.261], [-3.88, 11.603, 10.248], [0.028, 3.883, 10.261], [0.022, 7.742, 10.3], [-3.873, 7.743, 10.257], [-0.037, 1.935, 11.567], [-3.849, 5.798, 11.568], [0.006, 9.683, 11.647], [-3.856, 9.679, 11.593], [0.037, 5.799, 11.63], [-1.926, 2.171, 13.221], [-5.817, 5.642, 13.076], [-1.933, 5.835, 13.178], [1.978, 5.906, 13.208], [-1.944, 9.629, 13.226], [0.129, 1.96, 15.381], [-4.572, 6.824, 15.345], [1.396, 8.066, 15.479], [-1.592, 7.611, 15.392], [-3.893, 9.877, 15.543], [0.707, 4.986, 15.657], [-5.182, 3.736, 15.423], [-2.222, 4.106, 15.512], [-3.295, 7.559, 17.837], [-6.16, 6.386, 17.967], [-0.35, 8.604, 17.818], [-1.404, 1.878, 17.949], [1.99, 6.367, 18.075], [-0.925, 5.214, 18.096], [-2.897, 11.06, 18.051], [-3.76, 4.059, 18.06], [-5.144, 8.062, 20.104], [-0.12, 2.798, 20.408], [-2.097, 8.967, 20.153], [0.839, 9.5, 20.426], [0.256, 6.465, 20.497], [-2.784, 5.707, 20.367], [-4.489, 11.097, 20.828], [-5.444, 4.335, 20.542], [-6.67, 8.274, 22.6], [-1.822, 2.878, 22.875], [-3.396, 7.89, 22.486], [-1.09, 9.832, 22.801]]}}], "notes_on_the_results": {"notes": ["in cells 1, 2, 3 and 4 the two interfaces together are rich in the semiconductor's anions, as the search could choose among a face's endings and add atoms; a real contact with fewer to draw on could have another barrier", "the search could add or remove atoms at the chemical potentials given, as if from a reservoir, and the interface energy includes what that gained; had the two crystals been their only source, with pure elements left over, the same cells would give 1.25 J/m², or less if those elements reacted in turn", "in cell 4 the thin contact has sheared, changed its structure or lost its order, as most atoms in its middle have left its crystal's sites, and the interface energy includes what that gained"]}, "run_times": ["structure search with the learned potential PET-MAD, 4 runs (128 to 244 atoms): 479 to 746 s each on 16 vCPUs (Intel Xeon).", "r²SCAN relaxation in our DFT code, 3 runs (128 to 161 atoms): 105 to 240 s each on 16 vCPUs (AMD EPYC).", "r²SCAN single point in our DFT code (140 atoms): 625 s on 16 vCPUs (AMD EPYC).", "r²SCAN relaxation in our DFT code (244 atoms): 227 s on 60 vCPUs (Intel Xeon).", "r²SCAN single point in our DFT code (244 atoms): 118 s on 60 vCPUs (AMD EPYC).", "r²SCAN single point in our DFT code, 2 runs (128 to 161 atoms): 384 to 523 s each on 16 vCPUs (Intel Xeon)."]}